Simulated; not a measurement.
{"formula": "Rb2MnF6", "space_group": "P6_3mc", "property": "magnetic ground state among collinear orders", "method": {"name": "r²SCAN+U (U = 1.7 eV on Mn)", "program": "dft", "known_error": "On oxides and halides with a U in our tests, it told rightly whether a magnet has a net moment or is an antiferromagnet in 158 of 184, missed measured ordered moments by 0.3 μB on average, and gave an order to 10 of 11 that really have none. Its competing phases and elements may have used one too. Put on one zero, their energies agreed within 0.13 meV per atom in nine of ten, but about one magnetic run in fifty ended in another state."}, "notes": ["The moments are spins alone, and a site's is that within a sphere whose radius is about 0.4 of its atom's shortest bond.", "In our tests on five chlorides and bromides, the gap in r²SCAN with a U was up to 1.5 eV too narrow. We have tested no fluoride, whose gap may be several eV too narrow."], "caution": "Some of these results are doubtful; see the notes after them.", "values": {"magnetic_order": "ferromagnetic", "kind_of_order_is_decided_in_this_method": false, "net_moment_μB_per_formula_unit": 3.0, "magnetisation_T": 0.24, "site_moments_μB": {"Mn": 2.5}, "list_of_orders": [{"order": "spins opposed in 1/3 of the Mn–Mn pairs at 5.89 Å and 2/3 at 5.91 Å", "energy_meV_per_magnetic_atom": -0.1}, {"order": "spins opposed in half of the Mn–Mn pairs at 5.89 Å and 2/3 at 5.91 Å", "energy_meV_per_magnetic_atom": 0.0}, {"order": "spins opposed in 2/3 of the Mn–Mn pairs at 5.89 Å and 2/3 at 5.91 Å", "energy_meV_per_magnetic_atom": 0.0}, {"order": "parallel spins", "energy_meV_per_magnetic_atom": 0}, {"order": "spins opposed in all of the Mn–Mn pairs at 5.89 Å and none at 5.91 Å", "energy_meV_per_magnetic_atom": 0.2}]}, "structure": {"cell": {"a": 5.91, "c": 9.6}, "sites": [["Rb", "2a", 0, 0, 0], ["Rb", "2b", "1/3", "2/3", 0.2257], ["Mn", "2b", "1/3", "2/3", 0.8437], ["F", "6c", 0.1857, 0.8143, 0.7387], ["F", "6c", 0.477, 0.523, 0.9543]], "relaxed_in": "r²SCAN+U (U = 1.7 eV on Mn)", "starting_structure": "a measured one from the Crystallography Open Database"}, "ground_state": {"method": "r²SCAN+U", "program": "dft", "energy_above_hull_meV_per_atom": 0}, "notes_on_the_results": {"notes": ["By their coarse meshes of k-points, the list's energies can be several meV off.", "The lowest orders that were compared lie within 1 meV per magnetic atom of each other, so in this method the crystal would order only below about 10 K, if at all, unless other pairs of spins couple more strongly.", "The magnetic order is undecided, since the lowest states are too close to rank with confidence. One of them has opposed spins and no net moment, and the values are for another.", "No state is clearly lower than this one, of those found from seven collinear starts. The list's distances and energies, per Mn, are from rougher runs with fewer k-points, on the structure relaxed from parallel spins. With the full k-points, and relaxed only where that promised a gain, the best other state lies 0.1 meV per Mn lower. That is so slight that parallel spins are shown by convention. The list leaves out further states, from +0.1 up."]}}